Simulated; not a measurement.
{"formula": "YSc2In3Se6", "space_group": "C2/m", "property": "point defect", "of": {"defect": "Sc on Y's site"}, "method": {"name": "HSE06 supercell at one k-point, with the atoms held where r²SCAN+rVV10 left them after a search in PBEsol, and corrected for its size", "program": "VASP 6.6.1, with our DFT code for the band gap and the permittivities, and pydefect 0.10.1 for the correction"}, "notes": ["Charges from +2 to −2 were calculated, in a supercell of 48 atoms whose images lie 11.2 Å apart. There, at one mean-value k-point, away from Γ, VASP relaxed 15 defect structures with PBEsol, and then, with r²SCAN+rVV10, the best at each charge that the defect held. A relaxation stops, often at its first step in the second functional, once it is predicted to gain under 4 meV more in the first or 8 meV in the second, and that gain is counted. One that runs out of steps may have up to 50 meV left. The size correction (after Kumagai and Oba) uses a static permittivity of 30 to 54 by axis.", "VASP then ran HSE06 on one of the defect's structures and on the perfect cell, with the atoms held. Those are the states that were stable in r²SCAN or might become so, with any other spin that lay lowest in PBEsol but that neither of the two could hold, and the hybrid hasn't tested any other charge. The valence-band top is the perfect cell's highest level, moved by r²SCAN's step from its k-point to the true top, and the gap of 0.7 eV is HSE06's by our DFT code.", "Where Sc has a partly filled d or f shell, its levels are less sure, since its structures and spins come from semilocal functionals, and a hybrid too can misplace such a shell.", "An electron that might trap itself beside it wasn't sought. Only the nearest neighbours are listed, so longer bonds may be left out."], "caution": "The crystal's structure or ground state is in some doubt; see the notes after the results.", "values": {"host_band_gap_eV": 0.73, "stable_charges": [0], "transition_levels": []}, "structure": {"cell": {"a": 6.879, "b": 11.895, "c": 7.959, "beta": 106.67}, "sites": [["Y", "2a", 0, 0, 0], ["Sc", "4g", 0, 0.3332, 0], ["In", "2d", 0, 0.5, 0.5], ["In", "4h", 0, 0.1625, 0.5], ["Se", "4i", 0.2799, 0, 0.7994], ["Se", "8j", 0.2414, 0.1733, 0.2053]], "relaxed_in": "r²SCAN+rVV10", "starting_structure": "a calculated one from the Alexandria database"}, "ground_state": {"method": "r²SCAN+rVV10", "program": "our DFT code", "energy_above_hull_meV_per_atom": 40, "magnetic_order": "none"}, "notes_on_the_results": {"notes": ["The defect is neutral at every Fermi level, with no level found in the gap. No positive state was found to be stable in the gap. No negative state was found to be stable in the gap.", "Counting from the valence-band top, the study from r²SCAN+rVV10's energies, in the same gap, has no level in the gap.", "At a charge of 0, it has 6 Se at 2.72 to 2.75 Å, where Y had 6 Se at 2.84 Å.", "The remaining notes are on the crystal's structure and ground state.", "In r²SCAN+rVV10, a gap as narrow as this crystal's is often half the real one, or less."], "on_the_method": {"known_error": "This sort of defect wasn't checked systematically, but donors' levels deeper than 0.1 eV were 0.3 eV from measured ones on average, and anion vacancies' 0.5 eV."}}, "run_times": {"this_property": ["Our DFT code, r²SCAN single point (12 atoms, 30 k-points): 13 s on 4 vCPUs (AMD EPYC).", "Our DFT code, r²SCAN single point (12 atoms, 160 k-points): 11 s on 16 vCPUs (AMD EPYC).", "Our DFT code, r²SCAN single point with band energies, 2 runs (12 atoms, 84 k-points): 10 s (bands at 36 k-points) and 17 s (bands at 135 k-points) on 16 vCPUs (AMD EPYC).", "Our DFT code, HSE06 single point with band energies (12 atoms, 48 k-points, bands at 4 k-points): 3.6 min on 16 vCPUs (AMD EPYC).", "Our DFT code, r²SCAN single point with band energies (12 atoms, 63 k-points, bands at 4 k-points): 14 s on 4 vCPUs (AMD EPYC).", "Our DFT code, r²SCAN DFPT Γ-point phonons, permittivity and Born charges with their ground state (12 atoms, 84 k-points, 525-point k-mesh for the density and further k-points of its own for the field's response): 5.2 min on 16 vCPUs (AMD EPYC).", "pydefect, finite-size charge corrections, 12 runs: 2 to 3 s each on 4 vCPUs, summing to 26 s.", "Its runs, timed or not, include those on the perfect crystal, and the semilocal search for the defect's structures."]}}